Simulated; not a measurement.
{"formula": "YNb3S6", "space_group": "P6_3/mcm", "property": "surface energy and band edges", "of": {"face": "(1 0 -1 1)", "termination": "half a plane of Nb, with S at 0.23 Å, S at 0.54 Å, Nb at 0.79 Å, S at 1.06 Å and Y at 1.18 Å beneath it as cut"}, "method": {"name": "r²SCAN on a slab, with HSE06 for the band edges that are marked so", "program": "dft", "known_error": "In our tests on ten faces, ionisation energies were on average 0.4 eV off in HSE06 and 0.8 in r²SCAN, and up to 1.1 and 1.7 too low (MgO), and seven faces' affinities 0.3 and 0.4 eV off on average, and up to 0.9 and 1.2; the surface energy is untested."}, "notes": ["The band edges given are the crystal's own.", "The surface stress is rough: in our test on one face of a metal, it went from 0.8 to 1.9 N/m with the mesh and the thickness.", "The cut leaves half of one plane on each side, and a face that ends in a whole plane can have very different values.", "The cut breaks 10.5 Nb–S (2.49 to 2.51 Å) and 2.3 Y–S (2.71 Å) bonds per nm², besides 9.4 Nb–Nb (3.36 Å) contacts, for the two new faces together.", "The slab is bare and stoichiometric. A learned potential (PET-OMat) chose its cut and starting positions, from which r²SCAN relaxed it, with its middle held. A reconstruction may have been missed."], "caution": "Some of these results are doubtful; see the notes after them.", "structure": {"cell": {"a": 5.821, "c": 13.78}, "sites": [["Y", "2b", 0, 0, 0], ["Nb", "2a", 0, 0, 0.25], ["Nb", "4c", "1/3", "2/3", 0.25], ["S", "12k", 0.3374, 0, 0.136]], "relaxed_in": "r²SCAN", "starting_structure": "a guess, made by putting other elements into another crystal's structure, and relaxing or resizing it with learned potentials", "slab": {"atoms": 200, "thickness_A": 23.7, "surface_cell": {"a": 5.82, "b": 29.35, "gamma": 90.0}}}, "values": {"surface_energy_J_per_m2": 1.43, "ionisation_energy_eV": 4.24, "electron_affinity_eV": 3.72, "ionisation_energy_hse06_eV": 4.4, "electron_affinity_hse06_eV": 3.55, "work_function_eV": 4.17, "gap_at_face_eV": 0.0, "tensile_surface_stress_averaged_over_directions_N_per_m": 1.1, "outer_atoms_move_out_from_slab_middle_A": {"Nb": -0.38}}, "ground_state": {"method": "r²SCAN", "program": "dft", "energy_above_hull_meV_per_atom": 0, "magnetic_order": "none"}, "notes_on_the_results": {"notes": ["The face has states of its own at the Fermi level. Moments or a larger reconstruction could open a gap and lower the energy.", "HSE06 was run on a mesh that is coarse for a slab with no gap, so its band edges are less sure.", "Another cut of this face gives 1.43 J/m², as the mean of its two sides.", "The remaining notes are on the crystal's structure and ground state.", "At its size, the gap in r²SCAN is typically 20 to 40% too narrow, by our tests, and can be under half the real one."]}, "run_times": {"this_property": ["The learned potential PET-OMat, first guess at the structure, which DFT may not use (20 atoms): 16 s on 4 vCPUs (AMD EPYC).", "The learned potential PET-OMat, screening and relaxations of candidate slabs, 4 runs: from 61 s (at most 128 atoms, 1 face) to 7.2 min (at most 128 atoms, 13 faces) on 16 vCPUs, summing to 13 min.", "r²SCAN relaxation in a fixed cell, 10 runs (cell with vacuum): from 26 s (40 atoms, 12 k-points, 5 steps) to 6.2 min (120 atoms, 14 k-points, 9 steps) on 16 vCPUs, summing to 22 min.", "r²SCAN relaxation in a fixed cell (200 atoms, 14 k-points, cell with vacuum, 6 steps): 6.4 min on 32 vCPUs (AMD EPYC).", "r²SCAN single point, 18 runs: from 11 s (40 atoms, 45 k-points) to 8.4 min (200 atoms, 20 k-points, cell with vacuum) on 16 vCPUs, summing to 34 min.", "r²SCAN single point, 2 runs (20 atoms): 31 s (105 k-points) and 33 s (80 k-points) on 4 vCPUs (AMD EPYC).", "r²SCAN single point with band energies, 2 runs (80 atoms, bands at 18 k-points, cell with vacuum): 68 s (15 k-points) and 1.7 min (60 k-points) on 16 vCPUs (AMD EPYC).", "r²SCAN single point with band energies, 2 runs (20 atoms, bands at 1 k-point): 13 s (50 k-points) and 14 s (75 k-points) on 4 vCPUs (AMD EPYC).", "HSE06 single point with band energies (20 atoms, 50 k-points, bands at 1 k-point): 29 s on 16 vCPUs (AMD EPYC).", "HSE06 single point (20 atoms, 50 k-points): 68 s on 16 vCPUs (AMD EPYC).", "HSE06 single point, 4 runs (cell with vacuum): from 99 s (40 atoms, 8 k-points) to 13 min (120 atoms, 4 k-points) on 16 vCPUs (AMD EPYC), summing to 22 min.", "Together these used 29 vCPU-hours.", "These runs were for 4 cuts of its faces together."]}}